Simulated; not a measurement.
{"material": "amorphous SiO₂/largely crystalline HfO₂ with an oxide layer of 50% B and 50% In", "family": "dipole layers between amorphous silica and largely crystalline hafnia", "design": {"dopant": "B", "codopant": "In", "share": 50}, "added_cations_1e14_per_cm2": {"B": 3.63, "In": 3.63}, "method": "Learned potentials made this structure. NEP89 quenched the two films, and PET-MAD relaxed them, and then, with every mass set to 25 u, melted the middle of the stack at 5000 K, held it at 3200 K for 4.5 ps, cooled it to 1400 K in 9 ps and then to 100 K, and relaxed it. r²SCAN at 500 eV (PAW, Γ point, dipole correction) then relaxed it for up to 12 steps, towards 0.12 eV/Å. Atoms tagged 0 stayed where the potentials put them, and those tagged 2 moved as one body. The undoped stacks' and crystalline oxides' values were calculated beforehand in the DFT code, with the same PAW files. A threshold shift is the vacuum step of a blank, which is the same stack with a layer of HfO₂, less this stack's.", "check_against_measurements": "This method missed its check: for six elements, differences between mean shifts were 0.32 V off, where 0.25 was allowed and predicting no change gives 0.44. That supports a large change's direction, and not its size. The other quantities are unchecked. No measured shift was compared for B. No measured shift was compared for In.", "limits": "There is no silicon channel, gate metal or fixed charge, and the layer was put at the interface by hand. The potentials have no explicit long-range electrostatics. PET-MAD's energies favour large dipoles more than r²SCAN's do, so it probably exaggerates differences between layers. The slab's free faces can set its gap. The melt's height is fixed by an assumed volume for each oxide, which the added thickness mostly repeats.", "note": "This is one small glass. Its step scatters from glass to glass by 0.6 to 1.2 V, depending on the layer, so only the mean of many is a prediction. A state's shares are as the DFT code divides it among the atoms, and another division would give other shares.", "zero_of_the_shifts": "The blank only adds HfO₂ to HfO₂, which should shift nothing, yet its vacuum step lies 0.26 ± 0.05 V from that of the stack with no layer, for an unknown cause. So the zero of these shifts is unsure by about that much, and those from the blank were mostly more negative than the measured ones. This layer's mean shift is negative from the blank and positive from the stack with no layer, so the calculation doesn't show which way it moves a threshold.", "threshold_shift_of_all_cells_V": {"mean": -0.071, "standard_error": 0.074, "cells": 126, "mean_from_the_stack_with_no_layer": 0.189}, "r2SCAN": {"vacuum_step_hafnia_less_silica_eV": -0.956, "slab_gap_eV": 3.255, "highest_filled_state_shares": {"O": 0.95, "Si": 0.0, "Hf": 0.03, "In": 0.01, "B": 0.02}, "lowest_empty_state_shares": {"O": 0.55, "Si": 0.06, "Hf": 0.03, "In": 0.35, "B": 0.01}, "threshold_shift_V": 0.005, "largest_force_left_eV_per_angstrom": 0.1, "dopants": {"B": {"effective_coordination_number": 2.97, "oxygen_bond_angstrom": 1.375, "share_of_its_oxygens_on_Si": 0.09, "share_of_its_oxygens_on_Hf": 0.73}, "In": {"effective_coordination_number": 4.1, "oxygen_bond_angstrom": 2.071, "share_of_its_oxygens_on_Si": 0.53, "share_of_its_oxygens_on_Hf": 0.4}}, "Si_O_Si_bridges": 41, "oxygens_on_one_Si": 13, "O_O_bonds": 0}, "structure_from_the_learned_potentials": {"cell_angstrom": [10.5, 10.5, 29.0], "elements": "O O O O Si O O Si O O O Si O O Si O O Si O O O O O O O O O O Si O Si O Si O O Si O Si O O O O Si O Si O O Si O O Si Si Si O O Si O O O O O Si Si O Si Si O Si Si Si O O O O O O O O O O Hf Hf Hf Hf Hf O Hf O O Hf Hf O O O O O O O O Hf O O O Hf Hf O Hf O O Hf Hf O Hf O O Hf O O O O O O Hf O O Hf Hf Hf O O Hf Hf Hf O Hf O O O O O O O O O O In O B O O B O In B O B O O O O In O In O", "tags": "01000010101100001000110010110110011101110110101010101000111111100011011021212121222121112212122222112212122111122221211112211211211122221111122111111111111111111111", "positions_angstrom": [[1.927, 1.31, 7.779], [8.675, 1.156, 11.938], [3.949, 4.829, 6.007], [0.362, 1.265, 5.658], [1.901, 1.433, 6.146], [4.692, 8.739, 5.523], [6.473, 6.486, 12.338], [2.369, 4.428, 6.137], [3.068, 2.704, 12.425], [0.579, 6.617, 7.581], [8.948, 5.884, 11.588], [5.039, 5.796, 12.689], [9.398, 4.539, 7.358], [5.057, 4.369, 8.208], [8.849, 8.543, 6.203], [2.846, 0.21, 5.631], [10.294, 7.826, 10.234], [0.757, 1.27, 8.895], [10.086, 7.746, 5.482], [2.122, 8.178, 6.002], [2.113, 6.803, 15.661], [0.989, 6.292, 12.122], [7.41, 8.107, 5.57], [7.438, 3.297, 8.584], [5.098, 2.966, 10.324], [5.612, 6.641, 6.817], [4.777, 7.883, 9.612], [2.294, 8.115, 10.454], [5.364, 5.053, 6.777], [2.454, 4.154, 14.61], [4.604, 2.792, 11.884], [6.166, 9.104, 7.641], [8.04, 3.655, 7.107], [5.119, 1.266, 12.18], [0.138, 5.236, 9.708], [8.817, 8.314, 9.399], [9.86, 1.13, 8.09], [0.754, 6.74, 16.578], [3.031, 9.547, 16.238], [0.792, 2.262, 10.104], [2.357, 2.89, 5.584], [8.657, 9.716, 10.172], [7.44, 6.17, 11.069], [6.804, 4.389, 6.296], [2.135, 2.787, 13.817], [1.598, 4.3, 7.593], [4.244, 9.148, 11.866], [5.981, 8.136, 6.334], [6.735, 9.773, 11.922], [1.528, 5.65, 5.383], [5.306, 10.333, 11.451], [9.491, 1.085, 6.503], [6.079, 3.841, 9.359], [8.904, 10.156, 6.052], [3.611, 9.394, 7.829], [0.962, 7.053, 6.064], [5.147, 4.171, 12.621], [0.916, 10.129, 9.297], [7.667, 7.331, 9.948], [0.947, 9.988, 11.865], [6.706, 4.981, 10.304], [8.294, 10.129, 11.749], [3.819, 7.88, 10.92], [8.875, 8.168, 7.777], [4.966, 9.235, 8.72], [0.256, 5.11, 8.096], [3.946, 6.402, 11.596], [10.41, 6.216, 10.979], [3.306, 9.262, 6.23], [1.058, 9.146, 10.538], [5.214, 10.431, 9.802], [8.444, 2.309, 6.283], [2.58, 6.5, 23.555], [9.614, 7.955, 19.711], [2.576, 1.25, 23.558], [6.029, 0.474, 19.997], [6.078, 8.94, 23.614], [9.662, 0.04, 19.894], [4.325, 1.29, 21.604], [2.626, 7.832, 19.64], [9.579, 5.128, 22.084], [4.328, 2.543, 23.188], [0.829, 7.792, 23.186], [5.947, 4.341, 18.004], [7.827, 7.792, 23.185], [2.577, 2.591, 19.865], [9.688, 3.987, 18.283], [7.962, 0.185, 17.872], [7.827, 1.292, 21.603], [0.828, 2.542, 23.186], [0.885, 1.406, 19.429], [2.579, 8.94, 23.617], [0.196, 9.736, 14.63], [0.83, 4.014, 21.798], [0.824, 1.291, 21.602], [2.579, 3.691, 23.615], [9.577, 6.496, 23.556], [7.825, 6.542, 21.601], [0.53, 0.282, 17.627], [1.459, 0.112, 15.843], [6.076, 6.499, 23.556], [9.578, 3.688, 23.609], [8.214, 7.816, 17.58], [2.581, 10.378, 22.089], [9.498, 9.303, 18.175], [6.078, 1.25, 23.558], [6.078, 5.129, 22.085], [7.046, 2.909, 18.879], [9.657, 5.368, 19.911], [7.87, 6.787, 19.417], [4.19, 1.255, 19.486], [7.828, 9.265, 21.798], [6.078, 10.379, 22.088], [9.579, 8.936, 23.609], [6.079, 3.69, 23.612], [7.874, 1.322, 19.551], [4.326, 6.54, 21.599], [6.011, 5.756, 16.505], [6.229, 7.904, 19.652], [2.564, 0.131, 19.879], [6.008, 5.367, 19.793], [4.328, 4.013, 21.798], [4.328, 7.791, 23.186], [8.428, 9.672, 15.136], [4.261, 6.317, 14.033], [7.829, 2.543, 23.186], [0.926, 6.879, 19.557], [7.935, 6.345, 15.996], [4.328, 9.263, 21.799], [2.348, 5.281, 20.003], [2.633, 4.052, 18.492], [4.464, 7.049, 19.477], [9.58, 10.378, 22.086], [0.832, 9.265, 21.799], [2.579, 5.128, 22.086], [7.828, 4.015, 21.797], [4.01, 5.581, 17.981], [2.341, 1.558, 14.88], [7.961, 4.528, 15.134], [8.017, 5.271, 17.915], [9.623, 2.542, 19.632], [9.578, 1.246, 23.558], [0.827, 6.539, 21.601], [8.974, 3.029, 16.672], [4.476, 8.248, 17.541], [6.402, 0.862, 16.636], [0.912, 5.566, 17.784], [9.416, 9.524, 14.185], [0.608, 8.047, 17.55], [0.615, 2.749, 13.313], [7.898, 3.443, 15.931], [0.998, 2.981, 17.966], [0.188, 1.453, 11.875], [7.147, 9.063, 15.095], [9.078, 9.221, 12.882], [4.036, 9.494, 17.16], [7.076, 7.733, 14.866], [4.399, 2.962, 18.205], [9.985, 6.458, 15.671], [6.619, 2.871, 16.205], [4.264, 6.742, 16.095], [4.556, 0.192, 17.678], [2.095, 5.916, 13.731], [6.069, 9.821, 15.389]]}, "structure_after_r2SCAN": {"cell_angstrom": [10.5, 10.5, 29.0], "elements": "O O O O Si O O Si O O O Si O O Si O O Si O O O O O O O O O O Si O Si O Si O O Si O Si O O O O Si O Si O O Si O O Si Si Si O O Si O O O O O Si Si O Si Si O Si Si Si O O O O O O O O O O Hf Hf Hf Hf Hf O Hf O O Hf Hf O O O O O O O O Hf O O O Hf Hf O Hf O O Hf Hf O Hf O O Hf O O O O O O Hf O O Hf Hf Hf O O Hf Hf Hf O Hf O O O O O O O O O O In O B O O B O In B O B O O O O In O In O", "tags": "01000010101100001000110010110110011101110110101010101000111111100011011021212121222121112212122222112212122111122221211112211211211122221111122111111111111111111111", "positions_angstrom": [[1.927, 1.31, 7.779], [8.666, 1.099, 11.953], [3.949, 4.829, 6.007], [0.362, 1.265, 5.658], [1.901, 1.433, 6.146], [4.692, 8.739, 5.523], [6.451, 6.462, 12.283], [2.369, 4.428, 6.137], [3.069, 2.673, 12.339], [0.579, 6.617, 7.581], [8.945, 5.87, 11.578], [5.03, 5.729, 12.571], [9.398, 4.539, 7.358], [5.057, 4.369, 8.208], [8.849, 8.543, 6.203], [2.846, 0.21, 5.631], [10.286, 7.829, 10.222], [0.757, 1.27, 8.895], [10.086, 7.746, 5.482], [2.122, 8.178, 6.002], [2.129, 6.763, 15.449], [1.011, 6.29, 12.061], [7.41, 8.107, 5.57], [7.438, 3.297, 8.584], [5.126, 2.895, 10.282], [5.612, 6.641, 6.817], [4.79, 7.862, 9.569], [2.301, 8.101, 10.398], [5.364, 5.053, 6.777], [2.539, 4.026, 14.594], [4.615, 2.732, 11.834], [6.166, 9.104, 7.641], [8.04, 3.655, 7.107], [5.106, 1.207, 12.174], [0.119, 5.23, 9.696], [8.816, 8.308, 9.387], [9.86, 1.13, 8.09], [0.747, 6.712, 16.313], [3.185, 9.391, 15.935], [0.783, 2.264, 10.101], [2.357, 2.89, 5.584], [8.618, 9.727, 10.101], [7.444, 6.149, 11.043], [6.804, 4.389, 6.296], [2.157, 2.707, 13.744], [1.598, 4.3, 7.593], [4.25, 9.057, 11.851], [5.981, 8.136, 6.334], [6.735, 9.719, 11.898], [1.528, 5.65, 5.383], [5.293, 10.266, 11.46], [9.491, 1.085, 6.503], [6.079, 3.823, 9.346], [8.904, 10.156, 6.052], [3.611, 9.394, 7.829], [0.962, 7.053, 6.064], [5.171, 4.107, 12.55], [0.904, 10.122, 9.274], [7.68, 7.31, 9.926], [1.005, 10.002, 11.83], [6.698, 4.966, 10.284], [8.286, 10.084, 11.69], [3.818, 7.82, 10.863], [8.875, 8.168, 7.777], [4.966, 9.235, 8.72], [0.256, 5.11, 8.096], [3.955, 6.306, 11.446], [10.397, 6.215, 10.959], [3.306, 9.262, 6.23], [1.075, 9.139, 10.512], [5.193, 10.412, 9.816], [8.444, 2.309, 6.283], [2.621, 6.416, 23.251], [9.658, 7.895, 19.417], [2.617, 1.167, 23.254], [6.075, 0.432, 19.69], [6.119, 8.856, 23.309], [9.688, -0.021, 19.597], [4.366, 1.206, 21.299], [2.674, 7.758, 19.336], [9.62, 5.045, 21.779], [4.369, 2.46, 22.884], [0.87, 7.708, 22.881], [5.99, 4.296, 17.674], [7.868, 7.709, 22.881], [2.619, 2.534, 19.547], [9.695, 3.923, 17.976], [8.016, 0.161, 17.566], [7.868, 1.209, 21.299], [0.869, 2.458, 22.882], [0.927, 1.364, 19.132], [2.62, 8.857, 23.313], [0.242, 9.53, 14.465], [0.871, 3.93, 21.493], [0.865, 1.208, 21.297], [2.62, 3.608, 23.311], [9.618, 6.413, 23.251], [7.866, 6.459, 21.296], [0.602, 0.224, 17.356], [1.547, -0.11, 15.631], [6.117, 6.416, 23.251], [9.619, 3.604, 23.304], [8.241, 7.778, 17.305], [2.622, 10.295, 21.784], [9.521, 9.257, 17.886], [6.119, 1.167, 23.254], [6.119, 5.045, 21.78], [7.145, 2.858, 18.504], [9.671, 5.291, 19.613], [7.924, 6.722, 19.133], [4.23, 1.203, 19.191], [7.869, 9.182, 21.493], [6.119, 10.296, 21.784], [9.62, 8.853, 23.305], [6.12, 3.607, 23.308], [7.918, 1.27, 19.257], [4.367, 6.457, 21.294], [6.038, 5.744, 16.226], [6.29, 7.83, 19.43], [2.618, 0.073, 19.57], [6.047, 5.29, 19.481], [4.369, 3.93, 21.494], [4.369, 7.707, 22.881], [8.467, 9.618, 14.946], [4.214, 6.24, 13.877], [7.87, 2.46, 22.882], [0.973, 6.826, 19.273], [7.943, 6.342, 15.708], [4.369, 9.18, 21.495], [2.372, 5.202, 19.694], [2.669, 3.995, 18.175], [4.53, 6.983, 19.212], [9.621, 10.295, 21.782], [0.873, 9.181, 21.495], [2.62, 5.045, 21.781], [7.869, 3.932, 21.492], [4.034, 5.545, 17.689], [2.334, 1.398, 14.695], [7.987, 4.557, 14.784], [8.056, 5.241, 17.594], [9.661, 2.476, 19.327], [9.62, 1.163, 23.254], [0.868, 6.456, 21.297], [9.013, 3.034, 16.305], [4.641, 8.24, 17.334], [6.473, 0.92, 16.366], [0.883, 5.537, 17.498], [9.458, 9.393, 14.022], [0.64, 8.046, 17.241], [0.635, 2.796, 13.247], [7.937, 3.467, 15.577], [1.018, 2.944, 17.68], [0.167, 1.441, 11.865], [7.149, 9.087, 14.862], [9.115, 9.104, 12.715], [4.173, 9.449, 16.885], [7.023, 7.761, 14.653], [4.457, 2.924, 17.922], [10.002, 6.451, 15.368], [6.65, 2.907, 15.86], [4.286, 6.773, 15.885], [4.605, 0.189, 17.361], [2.076, 5.736, 13.637], [6.107, 9.912, 15.086]]}, "run_times": ["melt and quench of 2 cells with the learned potential PET-MAD, 64 runs (164 atoms): 2,041 to 6,182 s each on 4 vCPUs (AMD EPYC, Intel Xeon).", "r²SCAN relaxation, 128 runs (164 atoms): 115 to 1,090 s each on 16 vCPUs (AMD EPYC, Intel Xeon).", "HSE06 single point, 4 runs (164 atoms): 442 to 849 s each on 16 vCPUs (AMD EPYC, Intel Xeon)."]}